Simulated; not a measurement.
{"formula": "C18H6F10", "space_group": "P-1", "property": "Bader charges", "method": {"name": "r²SCAN+rVV10, with Bader's analysis of the density", "program": "our DFT code", "known_error": "In our tests on over 100 crystals, our DFT code's and VASP's mean charges of an element differed by 0.01 e in the median, and by about 0.3 e at most, in perchlorates, where our DFT code's match a calculation with all the electrons."}, "notes": ["Sites are numbered by element in the order of the structure's list, and are given only where an element's atoms differ by 0.05 e or more.", "A Bader charge is not an oxidation state: in a salt it's usually smaller, and in an alloy it also counts how the atoms share the space.", "Our own script averages the atoms' charges, and gives any maximum of the density on a bond between two like atoms of a non-metal or metalloid to those atoms."], "caution": "The crystal's structure or ground state is in some doubt; see the notes after the results.", "values": {"mean_charges_e": {"C": 0.35, "H": 0.07, "F": -0.67}, "charges_of_unlike_sites_e": {"C1": 0.64, "C2": 0.08, "C3": 0.59, "C4": -0.02, "C5": 0.58, "C6": 0.66, "C7": 0.65, "C8": 0.0, "C9": -0.03}, "mean_basin_volumes_Å3": {"C": 9.2, "H": 6.6, "F": 15.3}}, "structure": {"cell": {"a": 5.757, "b": 8.052, "c": 8.394, "alpha": 78.66, "beta": 76.05, "gamma": 74.28}, "sites": [["C", "2i", 0.007, 0.2749, 0.225], ["C", "2i", 0.0342, 0.9618, 0.2667], ["C", "2i", 0.1126, 0.1059, 0.2854], ["C", "2i", 0.1347, 0.7819, 0.3257], ["C", "2i", 0.1618, -0.0026, 0.8177], ["C", "2i", 0.1862, 0.6909, 0.8575], ["C", "2i", 0.2708, 0.8292, 0.8789], ["C", "2i", 0.3242, 0.716, 0.4072], ["C", "2i", 0.4055, 0.5342, 0.459], ["H", "2i", 0.0453, 0.6905, 0.2998], ["H", "2i", 0.3107, 0.4466, 0.4313], ["H", "2i", 0.4212, 0.8007, 0.4363], ["F", "2i", 0.0882, 0.4066, 0.2483], ["F", "2i", 0.2494, 0.1259, 0.8428], ["F", "2i", 0.2887, 0.5283, 0.9137], ["F", "2i", 0.2954, 0.085, 0.3661], ["F", "2i", 0.4552, 0.8003, 0.9581]], "relaxed_in": "r²SCAN+rVV10", "starting_structure": "a measured one from the Crystallography Open Database"}, "ground_state": {"method": "r²SCAN+rVV10", "program": "our DFT code", "energy_above_hull_meV_per_atom": 364, "magnetic_order": "none"}, "notes_on_the_results": {"notes": ["The remaining notes are on the crystal's structure and ground state.", "Its volume ends 6% smaller than in the measured structure from which it began. The calculation leaves out thermal and zero-point expansion.", "In our tests on crystals of molecules, so narrow a gap in r²SCAN+rVV10 was typically 25 to 40% narrower than HSE06's, which may itself be too narrow."]}, "run_times": {"this_property": ["Our DFT code, r²SCAN+rVV10 single point with Bader charges (34 atoms, 120 k-points): 22 s on 16 vCPUs (AMD EPYC)."]}}